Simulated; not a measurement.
{"formula": "CrF5", "space_group": "P2_12_12_1", "property": "effective masses", "method": {"name": "r²SCAN+U+rVV10 without spin–orbit coupling or phonons, as the bare bands' conductivity masses, averaged over each edge's carriers at 300 K", "program": "The DFT code and BoltzTraP2 26.3.1"}, "notes": ["A carrier's mass is the harmonic mean over directions.", "The distance to the next band is the least at one k-point, among the states within 0.1 eV of the edge.", "The moments are held in their order, which a real crystal may have lost at 300 K. Another order, even of nearly the same energy, can halve or double a heavy mass.", "Values are capped at 50 mₑ. A heavier mass is only rough, and the interpolation's noise can make it far too light.", "These masses can depend strongly on the U, and with the same U two codes differed by a quarter in one of our tests. Real carriers in such a crystal may hop as small polarons, which are left out.", "Coordinates of k are in the reciprocal axes of the conventional cell.", "The remaining notes are on the crystal's structure and ground state.", "In our tests on five chlorides and bromides, the gap in r²SCAN with a U was up to 1.5 eV too narrow. We have tested no fluoride, whose gap may be several eV too narrow.", "r²SCAN+U+rVV10 can choose the wrong magnetic order, or give one to a crystal that really has none."], "caution": "Some of these results are doubtful; see the notes after them.", "structure": {"cell": {"a": 5.052, "b": 5.097, "c": 12.605}, "sites": [["Cr", "4a", 0.2071, 0.1402, 0.4021], ["F", "4a", 0.0208, 0.347, 0.5095], ["F", "4a", 0.0725, 0.631, 0.1744], ["F", "4a", 0.1155, 0.0365, 0.8119], ["F", "4a", 0.1235, 0.8845, 0.4817], ["F", "4a", 0.1943, 0.558, 0.862]], "relaxed_in": "r²SCAN+U+rVV10 (U = 1 eV on Cr)", "starting_structure": "a guess, made by putting other elements into another crystal's structure, and relaxing or resizing it with learned potentials"}, "values": {"electron_mass_mₑ": "over 50", "electron_masses_by_direction_mₑ": {"along b": 32, "along a": "over 50", "along c": "over 50"}, "electron_density_of_states_mass_mₑ": 25, "effective_density_of_conduction_states_at_300_K_per_cm3": 3.2e+21, "conduction_bottom_at": "Γ", "distance_to_the_next_conduction_band_of_its_spin_eV": 0.0, "hole_mass_mₑ": 25, "hole_masses_by_direction_mₑ": {"along a": 8.7, "along b": "over 50", "along c": "over 50"}, "hole_density_of_states_mass_mₑ": 20, "effective_density_of_valence_states_at_300_K_per_cm3": 2.2e+21, "valence_top_at": "zone-boundary point k = (0.5, 0, 0.5)", "distance_to_the_next_valence_band_of_its_spin_eV": 0.0}, "ground_state": {"method": "r²SCAN+U+rVV10", "program": "dft", "energy_above_hull_meV_per_atom": 9, "magnetic_order": "antiferromagnetic"}, "notes_on_the_results": {"notes": ["Electrons, whose edge lies at Γ: 31.8 mₑ along b, 320 along a and 30000 along c, with a harmonic mean of 87. Their density-of-states mass, with all bands and valleys, is 25.4 mₑ. At the edge's own wavevector, the next band of its spin lies 0.03 eV higher. Among the states within 0.1 eV of the edge, that vertical distance falls to zero.", "Holes, whose edge lies at the zone-boundary point k = (0.5, 0, 0.5): 8.67 mₑ along a, 180 along b and 8500 along c, with a harmonic mean of 24.8. Their density-of-states mass, with all bands and valleys, is 19.6 mₑ. At the edge's own wavevector, the next band of its spin lies 0.03 eV lower. Among the states within 0.1 eV of the edge, that vertical distance falls to zero.", "The gap of these bands, 1.12 eV, is well under HSE06's, 3.15, but HSE06 can overstate the gaps of such compounds, so either may be the nearer.", "The remaining notes are on the crystal's structure and ground state.", "The crystal lies 9 meV per atom above another structure of this formula, one from the Materials Project in space group Pbcm."], "on_the_method": {"known_error": "We have no test on magnets or on bands as narrow as its electrons' and holes', whose masses depend strongly on the functional and the U, and whose real carriers often hop as small polarons."}}, "run_times": {"this_property": ["r²SCAN+U+rVV10 single point with band energies, 4 runs (24 atoms, 144 k-points, spin-polarised): from 44 s (bands at 40 k-points) to 2.6 min (bands at 320 k-points) on 16 vCPUs (AMD EPYC), summing to 6.4 min.", "BoltzTraP2, band interpolation and Boltzmann transport (24 atoms, 12 bands, 55 irreducible k-points): 6 s on 4 vCPUs (AMD EPYC).", "Together these used 1.7 vCPU-hours."]}}